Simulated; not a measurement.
{"formula": "C10H12Co2N2O10", "space_group": "P2_1/c", "property": "band gap and magnetic moments under pressure", "method": {"name": "r²SCAN+rVV10, from cells of slightly less and more volume with the shape and atoms relaxed, at 0 K", "program": "dft", "known_error": "In our tests of r²SCAN on nine mostly stiff crystals without moments, the gap's dE/d ln V was on average 1.0 eV from the measured one and its dE/dP 7 meV per GPa, though a soft crystal's error per GPa can be many times that, and those tests say nothing of a magnet's slopes."}, "notes": ["The remaining notes are on the crystal's structure and ground state.", "Without a U, the gap in r²SCAN+rVV10 of a compound with moments on an open d shell can be several times too narrow.", "r²SCAN+rVV10 can choose the wrong magnetic order, or give one to a crystal that really has none."], "caution": "Some of these results are doubtful; see the notes after them.", "structure": {"cell": {"a": 6.803, "b": 13.994, "c": 9.857, "beta": 131.42}, "sites": [["N", "4e", 0.0997, 0.071, 0.4595], ["H", "4e", 0.0425, 0.5389, 0.5974], ["H", "4e", 0.2008, 0.089, 0.9057], ["H", "4e", 0.2574, 0.6389, 0.1758], ["H", "4e", 0.4361, 0.5118, 0.1052], ["H", "4e", 0.4267, 0.2105, 0.8058], ["H", "4e", 0.359, 0.7056, 0.4767], ["Co", "4e", 0.2649, 0.1885, 0.4222], ["C", "4e", 0.0481, 0.1049, 0.9109], ["C", "4e", 0.1411, 0.5766, 0.0968], ["C", "4e", 0.1842, 0.1564, 0.0884], ["C", "4e", 0.1556, 0.6647, 0.7547], ["C", "4e", 0.2405, 0.5064, 0.0571], ["O", "4e", 0.0942, 0.7471, 0.771], ["O", "4e", 0.1899, 0.1173, 0.2056], ["O", "4e", 0.2917, 0.2364, 0.1121], ["O", "4e", 0.3781, 0.6281, 0.8709], ["O", "4e", 0.4563, 0.194, 0.9155]], "relaxed_in": "r²SCAN+rVV10", "starting_structure": "a measured one from the Crystallography Open Database"}, "values": {"gap_slope_with_pressure_meV_per_GPa": null, "gap_slope_with_log_volume_eV": null, "least_direct_gap_slope_with_log_volume_eV": null, "log_moment_slope_with_log_volume": null, "hydrostatic_bulk_modulus_GPa": null}, "ground_state": {"method": "r²SCAN+rVV10", "program": "dft", "energy_above_hull_meV_per_atom": 148, "band_gap_eV": 1.56, "magnetic_order": "antiferromagnetic"}, "notes_on_the_results": {"notes": ["Under pressure the structure rearranges, with atoms moving by up to 0.26 Å, so the numbers that follow may be far off, and don't count as results. With 2% less and more volume (steps of 0.02 in ln V), and the shape and atoms relaxed, in the same magnetic order, the pressure changes by +0.17 and −0.15 GPa, which is a bulk modulus of 7.9 GPa. Each 1% of volume changes a by 0.39%, b by 0.65% and c by 0.22%, and the angles too. The r²SCAN+rVV10 gap changes by −24 meV when squeezed and by +21 meV when stretched, so dE/d ln V is 1.13 eV and dE/dP is −143.8 meV per GPa. The gap stays direct, so the least direct gap has nearly the same slope. The integral of the spin density's size, which is 0.17 μB per atom, changes by −0.18% when squeezed and by +0.18% when stretched, so d ln m/d ln V is 0.09.", "Its elastic constants didn't settle whether the structure is mechanically stable, and these results are for it with its symmetry kept.", "The remaining notes are on the crystal's structure and ground state.", "Its volume ends 6% smaller than in the measured structure from which it began."]}, "run_times": {"this_property": ["r²SCAN+rVV10 relaxation in a fixed cell, 9 runs (144 atoms, 36 k-points, spin-polarised): from 4.2 min (7 steps) to 11 min (6 steps) on 16 vCPUs, summing to 61 min.", "r²SCAN+rVV10 single point with band energies, 3 runs (144 atoms, 36 k-points, bands at 16 k-points, spin-polarised): 1.9 to 2.2 min each on 16 vCPUs, summing to 6.2 min.", "Together these used 18 vCPU-hours."]}}